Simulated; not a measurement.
{"formula": "Ni7SiAs2P2", "space_group": "I4/mmm", "property": "optical response and colour of a metal", "method": {"name": "r²SCAN", "program": "dft", "known_error": "In our tests on 21 metals, its reflectance near 633 nm missed the measured one by 4 percentage points in the median, but by 19 to 28 in copper, TiN and AuAl₂, and in an earlier test by 38 in VN."}, "notes": ["The spectrum is that of independent particles, without local fields or spin–orbit coupling. The free electrons' damping isn't calculated, but taken as 0.1 eV. The transitions between bands are smeared by 0.1 eV, and their lifetimes, which would smooth peaks and dips, are left out.", "A reflectance is a flat surface's at normal incidence, and the colour is that of its mirror reflection in daylight. They and ε are means over polarisations. The film is free-standing and has that mean ε, and the sunlight is AM1.5G. The sphere is far smaller than the wavelength, and a value for a range is a mean over photon energy.", "The lowest plasmon is taken as the first energy at which ε₁ rises through zero with an ε₂ under 2, or under 5 if that zero is sharp. The strongest peak of energy loss can lie far higher. Over 8 eV ε₁ often grazes zero, so the plasmon can be many eV wide, and another zero could have counted. Its energy hasn't been tested against measurement."], "structure": {"cell": {"a": 3.442, "c": 26.825}, "sites": [["Ni", "2a", 0, 0, 0], ["Ni", "4e", 0, 0, 0.1976], ["Ni", "8g", 0, 0.5, 0.0659], ["Si", "2b", 0, 0, 0.5], ["As", "4e", 0, 0, 0.2863], ["P", "4e", 0, 0, 0.1162]], "relaxed_in": "r²SCAN", "starting_structure": "a calculated one from the Alexandria database"}, "values": {"unscreened_plasma_energy_of_free_electrons_eV": 4.35, "least_unscreened_plasma_energy_over_polarisations_eV": 1.15, "polarisation_of_plasmon_and_onset": "across c", "lowest_plasmon_eV": 19.99, "interband_onset_eV": null, "reflectance_percent": {"450 nm": 59, "550 nm": 66, "633 nm": 66, "650 nm": 67}, "permittivity_at_633_nm": {"ε1": -9.9, "ε2": 24}, "interband_ε2": {"0.5 eV": 44, "0.75 eV": 56, "1 eV": 40, "1.25 eV": 41, "1.5 eV": 45, "2 eV": 23, "3 eV": 12, "5 eV": 6.3}, "plasmonic_quality_−ε1/ε2_at_633_nm": 0.42, "colour_CIELAB": {"L*": 84, "a*": -2, "b*": 5, "C*": 5}, "sunlight_absorbed_by_an_opaque_piece_percent": 34, "daylight_through_a_10_nm_film_percent": 19, "width_of_hyperbolic_range_eV": 0.25, "absorption_of_a_small_sphere_in_water_um2_per_um3": {"400 to 700 nm": 15, "700 to 1350 nm": 3.3}, "mean_interband_ε2_from_800_to_2500_nm": 45}, "ground_state": {"method": "r²SCAN", "program": "dft", "energy_above_hull_meV_per_atom": 91, "magnetic_order": "none"}, "notes_on_the_results": {"notes": ["The free electrons' plasma energy is 4.35 eV (5.3 across c and 1.1 along c). The plasmon is given for light polarised across c, where the crystal conducts best. That polarisation's ε₁ first rises through zero at 8.67 eV, but with an ε₂ of 3.5 that is too damped to count as a plasmon. With such a loss a zero counts only if its width is under a fifth of its energy, and this one's width is 6.09 eV. The lowest zero that is sharp, or has little loss, is the plasmon at 19.99 eV.", "For light polarised across c, the ε₂ of the transitions between bands is already over 1 at 0.3 eV, the lowest energy that is looked at, so no onset is given. A clear window, in which it stays under 1 just above the plasmon, is looked for only where the plasmon lies under 5 eV.", "At 633 nm, by axis, ε is −14 + 23i across c and −1.6 + 25i along c. Depending on the polarisation, it reflects 69% across c and 58% along c, a contrast of 11 points.", "The absorption of a small sphere of it in water has no strong, clear peak between 0.5 and 5 eV, but rises to 74 μm² per μm³ by 5 eV. The sphere's plasmon needs ε₁ near −3.5 and a small ε₂.", "From 0.3 eV, the lowest energy that is looked at, to 0.55 eV the crystal is hyperbolic: ε₁ is negative for one polarisation and positive for another, and in both larger in size than ε₂. The loss matters least at 0.36 eV, where ε is −189 + 128i across c and 63 + 22i along c. Its upper end is set by the negative ε₁, and just beyond it ε is −58 + 59i across c."]}, "run_times": {"this_property": ["r²SCAN single point with independent-particle optics (12 atoms, 400 k-points, 100-point k-mesh for the optics, 175 bands, k·p interpolation between the k-points): 3.6 min on 4 vCPUs (Intel Xeon)."]}}